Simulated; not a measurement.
{"formula": "Ti6VRh5", "space_group": "Cmmm", "property": "optical response and colour of a metal", "method": {"name": "r²SCAN", "program": "dft", "known_error": "In our tests on 21 metals, its reflectance near 633 nm missed the measured one by 4 percentage points in the median, but by 19 to 28 in copper, TiN and AuAl₂, and in an earlier test by 38 in VN."}, "notes": ["The spectrum is that of independent particles, without local fields or spin–orbit coupling. The free electrons' damping isn't calculated, but taken as 0.1 eV. The transitions between bands are smeared by 0.1 eV, and their lifetimes, which would smooth peaks and dips, are left out.", "A reflectance is a flat surface's at normal incidence, and the colour is that of its mirror reflection in daylight. They and ε are means over polarisations. The film is free-standing and has that mean ε, and the sunlight is AM1.5G. The sphere is far smaller than the wavelength, and a value for a range is a mean over photon energy. The dip is the lowest clear local minimum from 390 to 750 nm, and its place is only rough.", "The lowest plasmon is taken as the first energy at which ε₁ rises through zero with an ε₂ under 2, or under 5 if that zero is sharp. The strongest peak of energy loss can lie far higher. Over 8 eV ε₁ often grazes zero, so the plasmon can be many eV wide, and another zero could have counted. Its energy hasn't been tested against measurement."], "structure": {"cell": {"a": 4.318, "b": 12.947, "c": 6.277}, "sites": [["Ti", "4k", 0, 0, 0.2448], ["Ti", "8n", 0, 0.3362, 0.2465], ["V", "2b", 0.5, 0, 0], ["Rh", "2c", 0.5, 0, 0.5], ["Rh", "4i", 0, 0.1686, 0], ["Rh", "4j", 0, 0.1672, 0.5]], "relaxed_in": "r²SCAN", "starting_structure": "a calculated one from the Alexandria database"}, "values": {"unscreened_plasma_energy_of_free_electrons_eV": 3.73, "least_unscreened_plasma_energy_over_polarisations_eV": 3.11, "polarisation_of_plasmon_and_onset": "along c", "lowest_plasmon_eV": 10.43, "interband_onset_eV": null, "reflectance_percent": {"450 nm": 45, "550 nm": 58, "633 nm": 64, "650 nm": 65}, "permittivity_at_633_nm": {"ε1": -8.1, "ε2": 27}, "dip_in_reflectance": {"wavelength_nm": 440, "reflectance_percent": 44}, "interband_ε2": {"0.5 eV": 63, "0.75 eV": 47, "1 eV": 46, "1.25 eV": 44, "1.5 eV": 41, "2 eV": 25, "3 eV": 16, "5 eV": 12}, "plasmonic_quality_−ε1/ε2_at_633_nm": 0.3, "colour_CIELAB": {"L*": 81, "a*": 1, "b*": 12, "C*": 12}, "sunlight_absorbed_by_an_opaque_piece_percent": 39, "daylight_through_a_10_nm_film_percent": 22, "width_of_hyperbolic_range_eV": 0.0, "absorption_of_a_small_sphere_in_water_um2_per_um3": {"400 to 700 nm": 14, "700 to 1350 nm": 3.5}, "mean_interband_ε2_from_800_to_2500_nm": 46}, "ground_state": {"method": "r²SCAN", "program": "dft", "energy_above_hull_meV_per_atom": 0, "magnetic_order": "none"}, "notes_on_the_results": {"notes": ["The free electrons' plasma energy is 3.73 eV (3.4 along a, 3.1 along b and 4.6 along c). The plasmon is given for light polarised along c, where the crystal conducts best. That polarisation's ε₁ first rises through zero at 1.05 eV, but with an ε₂ of 38 that is too damped to count as a plasmon. The lowest zero that is sharp, or has little loss, is the plasmon at 10.43 eV.", "Up to 8 eV, the mean ε₂ of the transitions between bands has a local peak of 24 at 3.9 eV. For light polarised along c, the ε₂ of the transitions between bands is already over 1 at 0.3 eV, the lowest energy that is looked at, so no onset is given. A clear window, in which it stays under 1 just above the plasmon, is looked for only where the plasmon lies under 5 eV.", "At 633 nm, depending on the polarisation, it reflects 64% along a, 67% along b and 62% along c, a contrast of 4 points by the unrounded values.", "Between 0.5 and 5 eV, a small sphere of it in water absorbs with its most prominent peak at 2.64 eV, where its cross-section for each volume is 18 μm² per μm³ and ε is 0.17 + 14i for the polarisation that absorbs most. By 5 eV that cross-section has risen further, to 39. The sphere's plasmon needs ε₁ near −3.5 and a small ε₂.", "From 0.65 eV to 1.04 eV, ε₁ is negative for one polarisation and positive for another, and that is the widest of several such stretches. But to count as hyperbolic it has to be larger in size than ε₂ in both, and no such range is 0.05 eV wide. Within that stretch it comes nearest at 0.84 eV, where ε is 12 + 55i along a, 8.2 + 53i along b and −12 + 37i along c."]}, "run_times": {"this_property": ["r²SCAN single point with independent-particle optics (12 atoms, 320 k-points, 80-point k-mesh for the optics, 202 bands, k·p interpolation between the k-points): 2.2 min on 4 vCPUs (AMD EPYC)."]}}